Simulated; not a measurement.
{"series": "infrared bands: dissociative adsorption, as the face changes (reaction: BH₃(g) → BH₂* + H*; crystal: Si; cover of the other sites: none)", "what_changes": "the face", "about": "These values are gathered from the members' own records, and the series may have further members that aren't given here. A pair of members is compared in the methods that have both. The methods disagree on it if two put it in opposite orders, each by more than any stated margin, and it's otherwise too close to tell if one is within that margin. Signs are counted likewise. A percentage is null where the mean size is within the margin. Agreement between methods doesn't show that they're right.", "quantities": [{"quantity": "the harmonic wavenumber of the mean M–H stretch of MH₂, after the step, in cm⁻¹", "methods_and_checks": ["Plane-wave PAW DFT on slabs in VASP 6.6.1, with each method's force constants at its own minimum, for the atoms around the named group alone. In the quantity's name, M stands for an added group's central atom, A for one of the face's own atoms other than C, N, O or a chalcogen, and Hal for a halogen. A mean is over r²SCAN+rVV10's modes of that motion, by our code's assignment, whatever their phase or intensity, so neither it nor a highest mode need be where a member's band peaks. The other methods' modes are matched to those. Anharmonicity, which these values lack, lowers a stretch of H by about 4%, or more if it's hydrogen-bonded. Against 31 measured bands of groups on semiconductors, r²SCAN+rVV10's wavenumbers (with anharmonicity for stretches of H, and otherwise harmonic) are a median 0.6% off, or 12 cm⁻¹, with 12 too high. 30 are within 6%, and the worst is 7% off. Of 23 differences of 20 cm⁻¹ or more between like bands, 23 have the right sign, and their median error is 30%. That passed our marks, which were a median of 2.5%, nine in ten within 6%, four signs in five, and differences to 50%."], "members": [{"member": "(001)-2×1, at the two atoms of one dimer (bare Si and bare Si)", "note": "Here it's the mean B–H stretch of BH₂ on Si. Its own record lists a doubt.", "r²SCAN+rVV10": 2608.0, "rev-vdW-DF2": 2548.0}, {"member": "(111)-2×2 with adatoms, at an adatom and the nearest rest atom (bare Si and bare Si)", "note": "Here it's the mean B–H stretch of BH₂ on Si. Its own record lists a doubt.", "r²SCAN+rVV10": 2601.0, "rev-vdW-DF2": 2540.0}], "agreement": {"margin": 10.0, "rev-vdW-DF2 against r²SCAN+rVV10": {"on_each_member's_sign": {"agree": 2, "disagree": 0}, "on_each_pair's_order": {"agree": 0, "disagree": 0, "too_close_to_tell": 1}, "mean_difference": -60.5, "mean_absolute_difference_as_percent_of_the_mean_size": 2.3, "mean_absolute_difference_in_changes_between_members_as_percent_of_their_mean_size": null}}}, {"quantity": "the harmonic wavenumber of the mean A–H stretch of AH, after the step, in cm⁻¹", "methods_and_checks": ["Plane-wave PAW DFT on slabs in VASP 6.6.1, with each method's force constants at its own minimum, for the atoms around the named group alone. In the quantity's name, M stands for an added group's central atom, A for one of the face's own atoms other than C, N, O or a chalcogen, and Hal for a halogen. A mean is over r²SCAN+rVV10's modes of that motion, by our code's assignment, whatever their phase or intensity, so neither it nor a highest mode need be where a member's band peaks. The other methods' modes are matched to those. Anharmonicity, which these values lack, lowers a stretch of H by about 4%, or more if it's hydrogen-bonded. Against 31 measured bands of groups on semiconductors, r²SCAN+rVV10's wavenumbers (with anharmonicity for stretches of H, and otherwise harmonic) are a median 0.6% off, or 12 cm⁻¹, with 12 too high. 30 are within 6%, and the worst is 7% off. Of 23 differences of 20 cm⁻¹ or more between like bands, 23 have the right sign, and their median error is 30%. That passed our marks, which were a median of 2.5%, nine in ten within 6%, four signs in five, and differences to 50%."], "members": [{"member": "(001)-2×1, at the two atoms of one dimer (bare Si and bare Si)", "note": "Here it's the mean Si–H stretch of SiH on three Si. Its own record lists a doubt.", "r²SCAN+rVV10": 2131.0, "rev-vdW-DF2": 2053.0}, {"member": "(111)-2×2 with adatoms, at an adatom and the nearest rest atom (bare Si and bare Si)", "note": "Here it's the mean Si–H stretch of SiH on four Si. Its own record lists a doubt.", "r²SCAN+rVV10": 2120.0, "rev-vdW-DF2": 2042.0}], "agreement": {"margin": 10.0, "rev-vdW-DF2 against r²SCAN+rVV10": {"on_each_member's_sign": {"agree": 2, "disagree": 0}, "on_each_pair's_order": {"agree": 1, "disagree": 0}, "mean_difference": -78.0, "mean_absolute_difference_as_percent_of_the_mean_size": 3.7, "mean_absolute_difference_in_changes_between_members_as_percent_of_their_mean_size": 0.0}}}, {"quantity": "the harmonic wavenumber of the highest heavy-atom stretch of MH₂, after the step, in cm⁻¹", "methods_and_checks": ["Plane-wave PAW DFT on slabs in VASP 6.6.1, with each method's force constants at its own minimum, for the atoms around the named group alone. In the quantity's name, M stands for an added group's central atom, A for one of the face's own atoms other than C, N, O or a chalcogen, and Hal for a halogen. A mean is over r²SCAN+rVV10's modes of that motion, by our code's assignment, whatever their phase or intensity, so neither it nor a highest mode need be where a member's band peaks. The other methods' modes are matched to those. Anharmonicity, which these values lack, lowers a stretch of H by about 4%, or more if it's hydrogen-bonded. Against 31 measured bands of groups on semiconductors, r²SCAN+rVV10's wavenumbers (with anharmonicity for stretches of H, and otherwise harmonic) are a median 0.6% off, or 12 cm⁻¹, with 12 too high. 30 are within 6%, and the worst is 7% off. Of 23 differences of 20 cm⁻¹ or more between like bands, 23 have the right sign, and their median error is 30%. That passed our marks, which were a median of 2.5%, nine in ten within 6%, four signs in five, and differences to 50%."], "members": [{"member": "(001)-2×1, at the two atoms of one dimer (bare Si and bare Si)", "note": "Here it's the highest heavy-atom stretch of BH₂ on Si. Its own record lists a doubt.", "r²SCAN+rVV10": 696.0, "rev-vdW-DF2": 680.0}, {"member": "(111)-2×2 with adatoms, at an adatom and the nearest rest atom (bare Si and bare Si)", "note": "Here it's the highest heavy-atom stretch of BH₂ on Si. Its own record lists a doubt.", "r²SCAN+rVV10": 655.0, "rev-vdW-DF2": 641.0}], "agreement": {"margin": 10.0, "rev-vdW-DF2 against r²SCAN+rVV10": {"on_each_member's_sign": {"agree": 2, "disagree": 0}, "on_each_pair's_order": {"agree": 1, "disagree": 0}, "mean_difference": -15.0, "mean_absolute_difference_as_percent_of_the_mean_size": 2.2, "mean_absolute_difference_in_changes_between_members_as_percent_of_their_mean_size": 4.9}}}, {"quantity": "the harmonic wavenumber of the mean scissor of MH₂, after the step, in cm⁻¹", "methods_and_checks": ["Plane-wave PAW DFT on slabs in VASP 6.6.1, with each method's force constants at its own minimum, for the atoms around the named group alone. In the quantity's name, M stands for an added group's central atom, A for one of the face's own atoms other than C, N, O or a chalcogen, and Hal for a halogen. A mean is over r²SCAN+rVV10's modes of that motion, by our code's assignment, whatever their phase or intensity, so neither it nor a highest mode need be where a member's band peaks. The other methods' modes are matched to those. Anharmonicity, which these values lack, lowers a stretch of H by about 4%, or more if it's hydrogen-bonded. Against 31 measured bands of groups on semiconductors, r²SCAN+rVV10's wavenumbers (with anharmonicity for stretches of H, and otherwise harmonic) are a median 0.6% off, or 12 cm⁻¹, with 12 too high. 30 are within 6%, and the worst is 7% off. Of 23 differences of 20 cm⁻¹ or more between like bands, 23 have the right sign, and their median error is 30%. That passed our marks, which were a median of 2.5%, nine in ten within 6%, four signs in five, and differences to 50%."], "members": [{"member": "(001)-2×1, at the two atoms of one dimer (bare Si and bare Si)", "note": "Here it's the mean scissor of BH₂ on Si. Its own record lists a doubt.", "r²SCAN+rVV10": 1103.0, "rev-vdW-DF2": 1070.0}, {"member": "(111)-2×2 with adatoms, at an adatom and the nearest rest atom (bare Si and bare Si)", "note": "Here it's the mean scissor of BH₂ on Si. Its own record lists a doubt.", "r²SCAN+rVV10": 1126.0, "rev-vdW-DF2": 1096.0}], "agreement": {"margin": 10.0, "rev-vdW-DF2 against r²SCAN+rVV10": {"on_each_member's_sign": {"agree": 2, "disagree": 0}, "on_each_pair's_order": {"agree": 1, "disagree": 0}, "mean_difference": -31.5, "mean_absolute_difference_as_percent_of_the_mean_size": 2.8, "mean_absolute_difference_in_changes_between_members_as_percent_of_their_mean_size": 13.0}}}]}